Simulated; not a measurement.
{"series": "CHF2*, on the clean faces of conductors", "what_changes": "the face", "about": "These values are gathered from the members' own records, and the series may have further members that aren't given here. A pair of members is compared in the methods that have both. The methods disagree on it if two put it in opposite orders, each by more than any stated margin, and it's otherwise too close to tell if one is within that margin. Signs are counted likewise. A percentage is null where the mean size is within the margin. Agreement between methods doesn't show that they're right.", "quantities": [{"quantity": "the energy of 2 HF(g) + CH4(g) → CHF2* + 2.5 H2(g), in eV", "methods_and_checks": ["Plane-wave PAW DFT. rev-vdW-DF2 made the structures and vibrations, from starts that learned potentials proposed, and r²SCAN+rVV10, optB88-vdW and RPBE are single points on those structures. optB88-vdW is close kin to rev-vdW-DF2, so their agreement shows little, and RPBE has no dispersion, so it binds large fragments too weakly. A star marks what is adsorbed. Each fragment is alone in its cell on a clean face, where a film that grows is crowded and rough. Energies are electronic, with no zero-point energy unless they say so. Against 9 binding energies of H, O and small molecules on Ru, Rh and Ir, derived from measurements, the mean absolute error was 0.33 eV (29% of the mean size) in rev-vdW-DF2, 0.49 (43%) in r²SCAN+rVV10, 0.33 (29%) in optB88-vdW and 0.29 (25%) in RPBE. In rev-vdW-DF2, all of them were too strong. RPBE's error is mostly that of NH₃ and two alkanes, which it binds too weakly or not at all. In rev-vdW-DF2, 7 differences between them of over 0.2 eV (0.61 on average) were 25% off, and 100% had the right sign. So rev-vdW-DF2 missed our pass mark (0.2 eV and 25%, with differences under 50% off and 85% right in sign). Trends between faces are barely tested. No measured case had a halogen, a precursor or a large ligand, or was on Mo or a compound."], "members": [{"member": "Ir(211)", "rev-vdW-DF2": 1.32, "r²SCAN+rVV10": 1.26, "optB88-vdW": 1.25, "RPBE": 2.02}, {"member": "Rh(100)", "rev-vdW-DF2": 1.69, "r²SCAN+rVV10": 1.65, "optB88-vdW": 1.59, "RPBE": 2.44}, {"member": "Rh(111)", "rev-vdW-DF2": 1.75, "r²SCAN+rVV10": 1.72, "optB88-vdW": 1.64, "RPBE": 2.49}], "agreement": {"margin": 0.05, "all methods but RPBE": {"on_each_member's_sign": {"agree": 3, "disagree": 0}, "on_each_pair's_order": {"agree": 2, "disagree": 0, "too_close_to_tell": 1}}, "all methods": {"on_each_member's_sign": {"agree": 3, "disagree": 0}, "on_each_pair's_order": {"agree": 2, "disagree": 0, "too_close_to_tell": 1}}, "r²SCAN+rVV10 against rev-vdW-DF2": {"on_each_member's_sign": {"agree": 3, "disagree": 0}, "on_each_pair's_order": {"agree": 3, "disagree": 0}, "mean_difference": -0.0433, "mean_absolute_difference_as_percent_of_the_mean_size": 2.7, "mean_absolute_difference_in_changes_between_members_as_percent_of_their_mean_size": 7.0}, "optB88-vdW against rev-vdW-DF2": {"on_each_member's_sign": {"agree": 3, "disagree": 0}, "on_each_pair's_order": {"agree": 2, "disagree": 0, "too_close_to_tell": 1}, "mean_difference": -0.0933, "mean_absolute_difference_as_percent_of_the_mean_size": 5.9, "mean_absolute_difference_in_changes_between_members_as_percent_of_their_mean_size": 9.3}, "RPBE against rev-vdW-DF2": {"on_each_member's_sign": {"agree": 3, "disagree": 0}, "on_each_pair's_order": {"agree": 2, "disagree": 0, "too_close_to_tell": 1}, "mean_difference": 0.73, "mean_absolute_difference_as_percent_of_the_mean_size": 46.0, "mean_absolute_difference_in_changes_between_members_as_percent_of_their_mean_size": 11.6}}}]}